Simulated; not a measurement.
{"formula": "BaAgTeF", "space_group": "P4/nmm", "property": "point defect", "of": {"defect": "Ag on Ba's site"}, "method": {"name": "r²SCAN+rVV10 supercell at one k-point, searched from several starting structures in PBEsol, relaxed in VASP, given its energies by single points in our DFT code, corrected for its size, and set against HSE06's band edges", "program": "VASP 6.6.1 for the supercells' structures, with our DFT code for their energies, our DFT code for the band edges and the permittivity, and pydefect 0.10.1 for the correction", "known_error": "This sort of defect wasn't checked systematically, but donors' levels deeper than 0.1 eV were 0.4 eV from measured ones on average, and anion vacancies' 0.6 eV; formation energies were 0.5 eV off for Schottky and Frenkel pairs, nearly all in halides, and a like calculation of neutral oxygen vacancies was 0.8 eV off. All those tests but the oxygen vacancies' had VASP's energies for the supercells, and not our DFT code's. The cells weren't relaxed again in our DFT code, which would usually change the energies only slightly."}, "notes": ["Charges from +1 to −3 were calculated, in a supercell of 48 atoms whose images lie 10.1 Å apart. There, at one mean-value k-point, away from Γ, VASP relaxed 15 defect structures with PBEsol, and then, with r²SCAN+rVV10, the best at each charge that the defect held. A relaxation stops, often at its first step in the second functional, once it is predicted to gain under 4 meV more in the first or 8 meV in the second, and that gain is counted. One that runs out of steps may have up to 50 meV left. The size correction (after Kumagai and Oba) uses a static permittivity of 12.3 to 13.2 by axis.", "Where Ag has a partly filled d or f shell, its levels are less sure, since r²SCAN misplaces such a shell.", "The remaining notes are on the crystal's structure and ground state.", "r²SCAN+rVV10 puts Cu's and Ag's filled d levels too high, so such a compound's gap is typically 0.6 to 1.1 eV too narrow, and can close.", "With spin–orbit coupling a gap in r²SCAN+rVV10 is usually too narrow, so it needn't be nearer the real one than the gap without."], "caution": "Some of these results are doubtful; see the notes after them.", "structure": {"origin_choice": 2, "cell": {"a": 4.529, "c": 9.544}, "sites": [["Ag", "2a", 0.75, 0.25, 0], ["Ba", "2c", 0.25, 0.25, 0.3538], ["Te", "2c", 0.25, 0.25, 0.8129], ["F", "2b", 0.75, 0.25, 0.5]], "relaxed_in": "r²SCAN+rVV10", "starting_structure": "a calculated one from the Materials Project"}, "values": {"host_band_gap_eV": 2.52, "stable_charges": [0, -1], "transition_levels": [{"charges": "0/-1", "above_valence_band_eV": 0.07, "below_conduction_band_eV": 2.45, "kind": "shallow acceptor"}], "formation_energy_with_fermi_level_at_valence_band_top_eV": {"0": 1.5, "-1": 1.57, "-2": 4.36, "-3": 7.06}, "formation_energy_with_fermi_level_in_mid_gap_eV": 0.31, "growth_for_these_energies": {"favours_the_defect": "most", "chemical_potentials_from_elements_at_0_K_eV": {"Ag": -0.12, "Ba": -4.79}, "in_equilibrium_with": ["elemental Te", "solid BaF₂ from the Materials Project", "solid Ag₂Te from the Materials Project"]}, "opposite_growth": {"chemical_potentials_from_elements_at_0_K_eV": {"Ag": 0.0, "Ba": -3.52}, "in_equilibrium_with": ["elemental Ag", "solid BaTe from the Materials Project", "solid Ba₂TeF₂ from Alexandria"], "adds_to_formation_energy_eV": 1.15}}, "ground_state": {"method": "r²SCAN+rVV10", "program": "our DFT code", "energy_above_hull_meV_per_atom": 0, "magnetic_order": "none"}, "notes_on_the_results": {"notes": ["Aligned by the mean electrostatic potential, HSE06's valence-band top lies 0.31 eV below r²SCAN+rVV10's, and its conduction-band bottom 0.16 eV above r²SCAN+rVV10's, whose gap is 2.05 eV with the supercell's settings. These values leave out spin–orbit coupling, which narrows the ground state's gap by 0.20 eV. Unless it is said below, a deep level stays put while those edges move, so its depth changes by that edge's shift.", "The formation energies and levels are from single points in our DFT code with r²SCAN+rVV10, at the same k-point, on the structures that VASP relaxed: the perfect cell's and the defect's at charges of −1, −2 and −3. The elements' energies are our DFT code's too, as the chemical potentials are. The structures, the spins, the orbitals that decide which states count and the band masses are VASP's. So are r²SCAN's own gap and band edges above.", "The level (0/−1) is shallow: no deeper state of its hole was found by a search that began in PBEsol, and a hydrogen-like model with a calculated band mass of 0.82 free-electron masses binds it by roughly 0.071 eV.", "At a charge of −1, it has 4 Ag at 2.89 Å and 5 Te at 3.05 to 3.41 Å, where Ba had 4 F at 2.66 Å and 4 Te at 3.58 Å (of which 4 F are now 4.14 Å away), and lies 1.7 Å off the site.", "At a charge of −3 it or the atoms near it can rearrange, but the best such structure that was found misses being stable by 0.45 eV where it comes nearest: it has 4 F at 3.18 to 3.32 Å and 4 Te at 3.24 to 3.49 Å, where Ba had 4 F at 2.66 Å and 4 Te at 3.58 Å.", "F₂ is taken as no richer than at 1000 K and 1 bar, and all else is at 0 K. With the Fermi level less than 0.95 eV below the conduction-band bottom its energy is below zero, so it would form until it had pushed the Fermi level back.", "At a charge of −2, where it isn't stable, the last carriers may be the band's own, which only so small a cell holds near the defect. Only the nearest neighbours are listed, so longer bonds may be left out. HSE06 often makes so wide a gap too narrow, by a few tenths of an eV or, in the widest, by over 2 eV, so levels may lie further from one edge or both than is given, and one just inside the true gap may be missed. The edges' error also passes into the formation energies of charged states, and of those with a shallow or localised carrier."]}, "run_times": {"this_property": ["Our DFT code, r²SCAN single point, 2 runs (8 atoms): 11 s (75 k-points) and 11 s (192 k-points) on 4 vCPUs (AMD EPYC).", "Our DFT code, r²SCAN single point with band energies, 2 runs (8 atoms, 75 k-points): 9 s (bands at 3 k-points) and 17 s (bands at 58 k-points) on 4 vCPUs (AMD EPYC).", "Our DFT code, HSE06 single point with band energies (8 atoms, 75 k-points, bands at 2 k-points): 44 s on 16 vCPUs (AMD EPYC).", "Our DFT code, r²SCAN single point with band energies (8 atoms, 147 k-points, bands at 4 k-points): 9 s on 4 vCPUs (AMD EPYC).", "Our DFT code, r²SCAN DFPT Γ-point phonons, permittivity and Born charges with their ground state (8 atoms, 72 k-points, further k-points of its own for the field's response): 36 s on 16 vCPUs (AMD EPYC).", "pydefect, finite-size charge corrections, 16 runs: 2 to 3 s each on 4 vCPUs, summing to 39 s.", "Our DFT code, r²SCAN+rVV10 single point, 4 runs (48 atoms, 1 k-point): from 29 s to 65 s (spin-polarised, charged cell) on 4 vCPUs (Intel Xeon), summing to 2.8 min.", "Our DFT code, r²SCAN+rVV10 single point with band energies (8 atoms, 147 k-points, bands at 4 k-points): 12 s on 4 vCPUs (Intel Xeon).", "Its runs, timed or not, include those on the perfect crystal, and any on an element, but not those behind its hull of competing phases."]}}